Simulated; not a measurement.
{"formula": "Sc3Cu4Ga4", "space_group": "Immm", "property": "optical response and colour of a metal", "method": {"name": "r²SCAN", "program": "dft", "known_error": "In our tests on 21 metals, its reflectance near 633 nm missed the measured one by 4 percentage points in the median, but by 19 to 28 in copper, TiN and AuAl₂, and in an earlier test by 38 in VN."}, "notes": ["The spectrum is that of independent particles, without local fields or spin–orbit coupling. The free electrons' damping isn't calculated, but taken as 0.1 eV. The transitions between bands are smeared by 0.1 eV, and their lifetimes, which would smooth peaks and dips, are left out.", "A reflectance is a flat surface's at normal incidence, and the colour is that of its mirror reflection in daylight. They and ε are means over polarisations. The film is free-standing and has that mean ε, and the sunlight is AM1.5G. The sphere is far smaller than the wavelength, and a value for a range is a mean over photon energy.", "r²SCAN puts the filled d bands of Cu too high, so any transitions from them begin too low, in a true metal by some tenths of an eV.", "The lowest plasmon is taken as the first energy at which ε₁ rises through zero with an ε₂ under 2, or under 5 if that zero is sharp. The strongest peak of energy loss can lie far higher. Over 8 eV ε₁ often grazes zero, so the plasmon can be many eV wide, and another zero could have counted. Its energy hasn't been tested against measurement."], "structure": {"cell": {"a": 4.049, "b": 6.615, "c": 13.163}, "sites": [["Sc", "2a", 0, 0, 0], ["Sc", "4j", 0.5, 0, 0.3758], ["Cu", "8l", 0, 0.3116, 0.3256], ["Ga", "4h", 0, 0.1904, 0.5], ["Ga", "4i", 0, 0, 0.2212]], "relaxed_in": "r²SCAN", "starting_structure": "a calculated one from the Alexandria database"}, "values": {"unscreened_plasma_energy_of_free_electrons_eV": 3.9, "least_unscreened_plasma_energy_over_polarisations_eV": 3.67, "polarisation_of_plasmon_and_onset": "along a", "lowest_plasmon_eV": 14.33, "interband_onset_eV": null, "reflectance_percent": {"450 nm": 51, "550 nm": 52, "633 nm": 54, "650 nm": 54}, "permittivity_at_633_nm": {"ε1": -2.8, "ε2": 17}, "interband_ε2": {"0.5 eV": 81, "0.75 eV": 45, "1 eV": 25, "1.25 eV": 23, "1.5 eV": 20, "2 eV": 17, "3 eV": 8.7, "5 eV": 9.5}, "plasmonic_quality_−ε1/ε2_at_633_nm": 0.17, "colour_CIELAB": {"L*": 78, "a*": 0, "b*": 3, "C*": 3}, "sunlight_absorbed_by_an_opaque_piece_percent": 41, "daylight_through_a_10_nm_film_percent": 28, "width_of_hyperbolic_range_eV": 0.0, "absorption_of_a_small_sphere_in_water_um2_per_um3": {"400 to 700 nm": 20, "700 to 1350 nm": 6.4}, "mean_interband_ε2_from_800_to_2500_nm": 34}, "ground_state": {"method": "r²SCAN", "program": "dft", "energy_above_hull_meV_per_atom": 38, "magnetic_order": "none"}, "notes_on_the_results": {"notes": ["The free electrons' plasma energy is 3.90 eV (4.2 along a, 3.7 along b and 3.8 along c). The plasmon is given for light polarised along a, where the crystal conducts best. That polarisation's ε₁ first rises through zero at 2.62 eV, but with an ε₂ of 11 that is too damped to count as a plasmon. The lowest zero that is sharp, or has little loss, is the plasmon at 14.33 eV.", "Up to 8 eV, the mean ε₂ of the transitions between bands has a local peak of 12 at 4.4 eV. For light polarised along a, the ε₂ of the transitions between bands is already over 1 at 0.3 eV, the lowest energy that is looked at, so no onset is given. A clear window, in which it stays under 1 just above the plasmon, is looked for only where the plasmon lies under 5 eV.", "At 633 nm, by axis, ε is −2.6 + 15i along a, 2.0 + 15i along b and −7.9 + 22i along c. Depending on the polarisation, it reflects 53% along a, 46% along b and 63% along c, a contrast of 17 points.", "The absorption of a small sphere of it in water has no strong, clear peak between 0.5 and 5 eV, but rises to 57 μm² per μm³ by 5 eV. The sphere's plasmon needs ε₁ near −3.5 and a small ε₂.", "From 2.62 eV to 3.34 eV, ε₁ is negative for one polarisation and positive for another, and that is the widest of several such stretches. But to count as hyperbolic it has to be larger in size than ε₂ in both, and no such range is 0.05 eV wide. Within that stretch it comes nearest at 3.02 eV, where ε is 2.9 + 10i along a, −2.1 + 8.6i along b and −2.2 + 7.6i along c."]}, "run_times": {"this_property": ["r²SCAN single point with independent-particle optics (11 atoms, 432 k-points, 152 bands, k·p interpolation between the k-points): 2.5 min on 4 vCPUs (AMD EPYC)."]}}